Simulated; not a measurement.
{"formula": "Cd2ZnS3", "space_group": "Imm2", "property": "point defect", "of": {"defect": "In on Cd's site"}, "method": {"name": "HSE06 supercell at one k-point, with the atoms held where r²SCAN left them after a search in PBEsol, and corrected for its size", "program": "VASP 6.6.1, with our DFT code for the band gap and the permittivities, and pydefect 0.10.1 for the correction"}, "notes": ["Charges from +1 to −1 were calculated, in a supercell of 48 atoms whose images lie 9.9 Å apart. There, at one mean-value k-point, away from Γ, VASP relaxed twelve defect structures with PBEsol, and then, with r²SCAN, the best at each charge that the defect held. A relaxation stops, often at its first step in the second functional, once it is predicted to gain under 4 meV more in the first or 8 meV in the second, and that gain is counted. One that runs out of steps may have up to 50 meV left. The size correction (after Kumagai and Oba) uses a static permittivity of 8.9 to 9.2 by axis.", "Only the nearest neighbours are listed, so longer bonds may be left out.", "A shallow level's depth isn't the hybrid's own, since the model takes its mass and permittivity from the study in r²SCAN.", "The remaining notes are on the crystal's structure and ground state.", "The gap in r²SCAN is typically 20 to 30% too narrow, by our tests."], "structure": {"cell": {"a": 4.013, "b": 12.119, "c": 5.743}, "sites": [["Cd", "4d", 0, 0.3368, 0], ["Zn", "2a", 0, 0, 0.0013], ["S", "2b", 0, 0.5, 0.7219], ["S", "4d", 0, 0.1578, 0.7689]], "relaxed_in": "r²SCAN", "starting_structure": "a calculated one from the Alexandria database"}, "values": {"host_band_gap_eV": 2.37, "stable_charges": [1, 0], "transition_levels": [{"charges": "+1/0", "above_valence_band_eV": 2.34, "below_conduction_band_eV": 0.03, "kind": "shallow donor"}]}, "ground_state": {"method": "r²SCAN", "program": "our DFT code", "energy_above_hull_meV_per_atom": 12, "magnetic_order": "none"}, "notes_on_the_results": {"notes": ["VASP then ran HSE06 on two of the defect's structures and on the perfect cell, with the atoms held. Those are the states that were stable in r²SCAN or might become so, and the hybrid hasn't tested any other charge. The valence-band top is the perfect cell's highest level, moved by r²SCAN's step from its k-point to the true top, and the gap of 2.4 eV is HSE06's by our DFT code.", "As the Fermi level rises through the gap, the defect's charge goes from +1 to 0. (+1/0) is shallow: no deeper state of its electron was found, and a hydrogen-like model with a calculated band mass of 0.18 free-electron masses binds it by roughly 0.029 eV. No negative state was found to be stable in the gap.", "Counting from the valence-band top, the study from r²SCAN's energies, in the same gap, has (+1/0) shallow, about 0.029 eV from the conduction-band bottom by a hydrogen-like model.", "At a charge of +1, it has 4 S at 2.49 Å, where Cd had 4 S at 2.54 Å."], "on_the_method": {"known_error": "Twenty donors' levels were 0.13 eV from measured ones on average, but the eight deeper than 0.1 eV were 0.3 off and the worst 1.2."}}, "run_times": {"this_property": ["Our DFT code, r²SCAN single point (6 atoms, 64 k-points): 4 s on 4 vCPUs (Intel Xeon 6975P-C).", "Our DFT code, HSE06 single point (6 atoms, 72 k-points): 13 s on 16 vCPUs (AMD EPYC).", "Our DFT code, r²SCAN single point with band energies (6 atoms, 135 k-points, bands at 4 k-points): 7 s on 4 vCPUs (Intel Xeon 6975P-C).", "Our DFT code, r²SCAN DFPT Γ-point phonons, permittivity and Born charges with their ground state (6 atoms, 120 k-points, 540-point k-mesh for the density and further k-points of its own for the field's response): 2.2 min on 4 vCPUs (Intel Xeon 6975P-C).", "pydefect, finite-size charge corrections, 18 runs: 1 to 3 s each on 4 vCPUs (AMD EPYC), summing to 32 s.", "Its runs, timed or not, include those on the perfect crystal, and the semilocal search for the defect's structures."]}}